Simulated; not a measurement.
{"formula": "Eu2MnH6", "space_group": "Fm-3m", "property": "orbital make-up of the electronic states", "method": {"name": "r²SCAN, with Löwdin's projections of the states", "program": "our DFT code", "known_error": "In our tests on 61 crystals, our DFT code and VASP agreed within 0.05 eV on a centre and 1 point on a share nine times in ten, but another choice of orbitals often changes a share by 10 to 60% of itself, and typically moves a centre by 0.1 eV, or by 0.3 for an early metal's d and 0.7 for a metal's p."}, "notes": ["Our DFT code projects the states on free atoms' orbitals, made orthogonal by Löwdin's method, and our own script averages over energy, so counts and shares are approximate.", "A shell's centre is the mean energy of the middle 80% of its filled states, over all its element's atoms, and its marks are the means around their 10% and 90% points. Its count includes its share of the bonds, so a formally empty shell has one too.", "Energies are from the valence-band top, and states are counted down to −12 eV, or −17 for Eu 5d. A shell may have gaps between its marks, so its centre is a mean and needn't be a level. Weight in a distant band can pull a mark far out, and the centre too.", "The shares of the highest filled and the lowest empty state are means over any states that are degenerate with them. Those within 0.3 eV can differ, since a flatter band nearby can outweigh that state.", "The rest of the states lies in shells that aren't named, such as most elements' outer s, or in no orbital, as between the atoms. Most metals' empty p shells aren't projected on, so their neighbours' counts and shares take in part of that weight.", "The d shell of Eu is wide enough to take in part of the neighbours' states, so its weight in the filled states can be too high.", "These states are calculated without spin–orbit coupling, which would split Eu 4f.", "The remaining notes are on the crystal's structure and ground state.", "r²SCAN can make the volume of a compound of divalent Eu 5% too small.", "r²SCAN puts europium's filled 4f states too high, so the real gap may be much wider than r²SCAN's.", "r²SCAN can choose the wrong magnetic order, or give one to a crystal that really has none."], "caution": "The crystal's structure or ground state is in some doubt; see the notes after the results.", "values": {"filled_shells": {"Eu 5d": {"electrons_per_atom": 1.5, "centre_eV": -4.25, "lower_mark_eV": -6.2, "upper_mark_eV": -0.9}, "Eu 4f": {"electrons_per_atom": 6.8, "centre_eV": -0.18, "lower_mark_eV": -0.3, "upper_mark_eV": -0.1}, "Mn 3d": {"electrons_per_atom": 6.0, "centre_eV": -1.85, "lower_mark_eV": -4.7, "upper_mark_eV": -0.5}, "H 1s": {"electrons_per_atom": 1.1, "centre_eV": -4.68, "lower_mark_eV": -6.7, "upper_mark_eV": -3.8}}, "shares_within_0.3_eV_of_the_valence_band_top_percent": {"Eu 4f": 95, "Mn 3d": 3, "Eu 5d": 1}, "shares_within_0.3_eV_of_the_conduction_band_bottom_percent": {"Mn 3d": 55, "Eu 4f": 30, "Eu 5d": 11, "H 1s": 1, "the rest": 3}, "shares_of_the_highest_filled_state_percent": {"Eu 4f": 84, "Mn 3d": 10, "Eu 5d": 3, "H 1s": 2, "the rest": 1}, "shares_of_the_lowest_empty_state_percent": {"Mn 3d": 46, "Eu 4f": 33, "Eu 5d": 18, "H 1s": 1, "the rest": 2}}, "structure": {"cell": {"a": 7.296}, "sites": [["Eu", "8c", 0.25, 0.25, 0.25], ["Mn", "4a", 0, 0, 0], ["H", "24e", 0.2288, 0, 0]], "relaxed_in": "r²SCAN", "starting_structure": "a calculated one, made by putting other elements into a structure from the Materials Project or the Crystallography Open Database and relaxing it with the learned potential PET-OMat"}, "ground_state": {"method": "r²SCAN", "program": "our DFT code", "energy_above_hull_meV_per_atom": 0, "magnetic_order": "antiferromagnetic"}, "notes_on_the_results": {"notes": ["The remaining notes are on the crystal's structure and ground state.", "In its magnetic order, a distortion strains the crystal by up to 0.3% and shifts atoms by up to 0.02 Å, which is averaged out in the structure that is given."]}, "run_times": {"this_property": ["Our DFT code, r²SCAN single point with density of states (18 atoms, 7×7×7 k-mesh, 13×13×13 k-mesh for the density of states, spin-polarised): 49 s on 16 vCPUs (Intel Xeon)."]}}